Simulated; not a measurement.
{"formula": "Y4ScIn5", "space_group": "P4/mmm", "property": "plasma frequency and Fermi velocity", "method": {"name": "r²SCAN", "program": "The DFT code and BoltzTraP2 26.3.1", "known_error": "In our tests on 28 metals, its plasma frequencies missed the measured ones by 13% in the median and were mostly too high, most of all in the magnets Fe and FeSn, at 1.7 and 2.6 times the measured."}, "notes": ["BoltzTraP2 interpolated the bands from 546 irreducible k-points. The sums over the Fermi surface are at 300 K, without spin–orbit coupling. The plasma frequency is Drude's, unscreened. All electrons are taken to have one mean free path λ, which isn't calculated. Correlations that make electrons heavier are left out."], "caution": "The crystal's structure or ground state is in some doubt; see the notes after the results.", "values": {"plasma_frequency_eV": 3.3, "rms_fermi_velocity_1e5_m_per_s": 4.91, "resistivity_times_mean_free_path_1e-16_ohm_m2": 26.7, "lowest_plasma_frequency_eV": 2.52, "highest_plasma_frequency_eV": 3.63, "resistivity_times_mean_free_path_along_best_axis_1e-16_ohm_m2": 22.5, "resistivity_times_mean_free_path_along_worst_axis_1e-16_ohm_m2": 42.9}, "structure": {"cell": {"a": 3.673, "c": 18.993}, "sites": [["Y", "2g", 0, 0, 0.1906], ["Y", "2g", 0, 0, 0.3966], ["Sc", "1a", 0, 0, 0], ["In", "1d", 0.5, 0.5, 0.5], ["In", "2h", 0.5, 0.5, 0.0876], ["In", "2h", 0.5, 0.5, 0.2932]], "relaxed_in": "r²SCAN", "starting_structure": "a calculated one from the Alexandria database"}, "ground_state": {"method": "r²SCAN", "program": "dft", "energy_above_hull_meV_per_atom": 24, "magnetic_order": "none"}, "notes_on_the_results": {"notes": ["The plasma frequency is 3.63 eV in the ab plane and 2.52 along c, with a root mean square of 3.30. On their own k-mesh, these sums have 0.44 states per eV and atom at the Fermi level.", "The resistivity times λ is 22.5 × 10⁻¹⁶ Ω m² in the ab plane and 42.9 along c, with a harmonic mean of 26.7.", "The remaining notes are on the crystal's structure and ground state.", "Started from a learned potential's guess instead, DFT relaxes the crystal into another form, with space group P4/mmm and 25.51 Å³ per atom, which is 8 meV per atom lower, and which the energy above the hull doesn't count."]}, "run_times": {"this_property": ["r²SCAN single point with band energies (10 atoms, 256 k-points, bands at 45 k-points): 19 s on 4 vCPUs (AMD EPYC).", "r²SCAN single point with band energies, 6 runs (10 atoms, 256 k-points): from 9 s (bands at 102 k-points) to 19 s (bands at 546 k-points) on 16 vCPUs (AMD EPYC), summing to 92 s.", "BoltzTraP2, band interpolation and Boltzmann transport, 4 runs (10 atoms, 11 bands): from 7 s (45 irreducible k-points) to 11 s (546 irreducible k-points) on 4 vCPUs (Intel Xeon), summing to 40 s.", "Together these used 28 vCPU-minutes."]}}